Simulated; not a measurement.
{"material": "amorphous Zn₅₇Sn₂₉Mg₁₄ oxide", "family": "amorphous oxide semiconductors", "design": {"base": "Zn", "second": "Sn", "second_percent": 29, "third": "Mg", "third_percent": 14, "fourth": null, "fourth_percent": 0}, "nominal_atomic_percent": {"Mg": 6.11, "O": 56.33, "Sn": 12.66, "Zn": 24.89}, "method": "One cell of this glass, which learned potentials quenched from the melt and DFT then relaxed. One cell's values scatter about the glass's. Springs kept the hot anions from pairing. So fast a quench leaves more disorder than a real glass has, and the composition may really crystallise or unmix. VASP then calculated the cells in r²SCAN+rVV10 at one k-point, without spin. A cell counts as relaxed if no force is over 0.15 eV/Å. A learned potential proposes how the ions follow a strain or a field, and directions in which it slides are pinned. That can leave one cell's modulus a fifth too high. The moduli are Voigt's averages, an upper bound. Neighbours are counted within 1.32 times the cation's usual distance to its three nearest anions, and their means are over the cations. The mean bond length averages each kind of bond's median. The formation energy is from the elements' crystals and molecules, whose runs had their own cutoff and k-meshes, with no correction. The electrons' responses are plain r²SCAN's. The spectrum is of independent electrons on a finer mesh, with the empty bands raised by HSE06's shift. Tauc's line is fitted where α is 30,000 to 200,000 per cm, and no gap is given where it ends well below the cells' lowest transitions. The index is at 633 nm, from ε∞ in a finite field, with that spectrum's dispersion.", "check_against_measurements": {"summary": "Against measurements on dense films and bulk glasses of oxides and oxynitrides, this method's mean error, and its root-mean-square error in a change, were: density 1% low and 5% (45 cases); Young's modulus 18% low and 21% (29 cases); index 1% high and 3% (34 cases); dielectric constant κ 3% low and 37% (76 cases); Tauc gap 13% low and 23% (31 cases, and 1 with no value). Over amorphous materials of all sorts, they were 1% high and 2% for 50 bond lengths, and 1% high and 13% for 53 coordination numbers. No formation energy or thermal conductivity was compared.", "properties": {"density": {"bar": "met", "least_change_taken_as_resolved": "12%"}, "Young's modulus": {"bar": "missed, with an error in a change of 21% (23% among films), against a bar of 11% and 64% for predicting no change", "least_change_taken_as_resolved": "26%"}, "refractive index": {"bar": "missed, with an error in a change of 4.1% among films, against a bar of 3.5% and 19% for predicting no change", "least_change_taken_as_resolved": "7%"}, "dielectric constant κ": {"bar": "missed, with an error in a change of 37% (45% among films), against a bar of 15% and 90% for predicting no change", "least_change_taken_as_resolved": "57%"}, "mean bond length": {"bar": "missed, with an error in a change of 2.7% among films, against a bar of 2% and 22% for predicting no change", "least_change_taken_as_resolved": "4%"}, "mean coordination number": {"bar": "missed, with an error in a change of 13% (15% among films), against a bar of 10% and 69% for predicting no change", "least_change_taken_as_resolved": "17%"}}}, "atoms_in_the_cell": {"Mg": 6, "O": 57, "Sn": 13, "Zn": 25}, "density_g_per_cm3": 5.783, "youngs_modulus_gpa": 98.368, "mean_coordination": 4.909, "mean_bond_length_angstrom": 2.032, "formation_energy_ev_per_atom": -1.792, "bulk_modulus_gpa": 99.013, "shear_modulus_gpa": 36.858, "failures": [], "structure_from_the_learned_potential": {"cubic_cell_side_angstrom": 10.695, "positions_angstrom": {"Mg": [[7.352, 8.039, 1.706], [7.363, 0.716, 7.034], [4.388, 5.77, 0.609], [5.002, 0.531, 5.417], [2.06, 7.664, 1.572], [4.496, 2.007, 8.154]], "O": [[1.112, 0.815, 8.286], [6.91, 4.572, 3.956], [2.917, 3.054, 7.391], [7.551, 8.539, 8.649], [3.805, 4.384, 4.192], [5.898, 9.382, 2.226], [9.364, 3.182, 8.943], [4.641, 7.68, 7.671], [1.846, 2.949, 2.273], [5.352, 4.768, 6.508], [10.395, 9.365, 9.662], [9.657, 5.444, 6.696], [10.361, 7.969, 7.369], [5.521, 2.058, 4.043], [4.524, 9.47, 9.983], [1.474, 4.944, 5.22], [8.475, 9.619, 0.982], [3.696, 6.658, 2.333], [9.591, 2.789, 3.305], [4.641, 4.058, 1.655], [2.124, 7.022, 10.453], [9.968, 1.353, 0.499], [2.122, 8.737, 8.355], [8.318, 8.015, 3.557], [1.457, 10.07, 5.79], [6.993, 5.986, 8.882], [6.478, 10.083, 6.011], [4.006, 1.288, 1.725], [3.692, 1.5, 9.818], [0.25, 0.112, 3.057], [0.202, 8.254, 1.558], [1.458, 5.966, 8.083], [6.032, 2.959, 9.343], [8.091, 0.732, 8.817], [3.696, 0.07, 7.381], [7.967, 3.8, 0.681], [8.449, 6.363, 1.555], [1.726, 10.655, 0.321], [9.435, 5.321, 3.832], [4.087, 9.56, 4.831], [1.435, 3.386, 10.299], [5.875, 7.124, 0.425], [2.909, 1.475, 4.642], [9.578, 6.46, 9.514], [0.097, 2.439, 5.809], [7.449, 7.161, 6.189], [0.238, 7.579, 4.489], [2.823, 9.192, 2.525], [1.047, 5.89, 2.271], [5.561, 6.998, 4.204], [2.648, 7.2, 5.814], [8.083, 0.294, 3.767], [6.621, 1.207, 0.631], [5.719, 1.908, 6.721], [9.437, 10.452, 6.002], [8.132, 2.522, 5.98], [4.026, 5.194, 9.435]], "Sn": [[8.543, 6.854, 7.795], [3.087, 9.034, 6.483], [0.704, 6.528, 6.217], [2.766, 10.491, 9.24], [0.545, 7.534, 9.321], [7.878, 2.291, 10.045], [10.526, 10.1, 0.967], [9.364, 1.381, 4.76], [5.796, 7.967, 9.331], [9.968, 6.944, 2.77], [4.491, 8.396, 3.249], [3.756, 2.627, 3.179], [6.314, 3.284, 5.408]], "Zn": [[5.53, 6.779, 6.154], [0.168, 1.962, 2.156], [8.429, 9.815, 9.735], [4.965, 10.513, 0.874], [0.16, 2.044, 9.473], [8.311, 4.214, 2.526], [2.255, 10.57, 3.742], [2.434, 5.795, 3.706], [8.143, 5.546, 10.532], [2.422, 1.824, 0.602], [7.643, 9.275, 4.868], [9.554, 3.528, 7.09], [2.333, 4.225, 8.826], [1.852, 1.535, 6.423], [5.248, 5.305, 3.178], [0.016, 10.068, 7.482], [5.179, 2.614, 0.446], [7.444, 0.298, 2.061], [7.845, 6.277, 4.559], [3.288, 4.278, 6.03], [1.281, 4.512, 1.071], [0.017, 3.985, 4.463], [10.631, 9.446, 4.664], [5.664, 4.646, 8.488], [3.173, 6.809, 8.701]]}}, "structure_relaxed_by_dft": {"cubic_cell_side_angstrom": 10.674, "positions_angstrom": {"Mg": [[7.34, 8.024, 1.706], [7.346, 0.706, 7.014], [4.37, 5.762, 0.605], [4.976, 0.534, 5.397], [2.062, 7.648, 1.574], [4.493, 1.993, 8.134]], "O": [[1.11, 0.82, 8.268], [6.898, 4.559, 3.946], [2.92, 3.041, 7.381], [7.527, 8.536, 8.619], [3.809, 4.383, 4.19], [5.9, 9.372, 2.22], [9.336, 3.196, 8.928], [4.627, 7.669, 7.648], [1.831, 2.951, 2.287], [5.354, 4.761, 6.496], [10.376, 9.348, 9.639], [9.625, 5.434, 6.685], [10.34, 7.954, 7.35], [5.514, 2.053, 4.018], [4.52, 9.457, 9.953], [1.474, 4.92, 5.224], [8.457, 9.596, 0.984], [3.688, 6.648, 2.333], [9.567, 2.777, 3.296], [4.617, 4.053, 1.645], [2.126, 6.992, 10.438], [9.927, 1.355, 0.482], [2.117, 8.714, 8.341], [8.315, 8.004, 3.552], [1.456, 10.045, 5.775], [6.98, 5.983, 8.862], [6.445, 10.057, 5.999], [3.992, 1.293, 1.722], [3.681, 1.501, 9.797], [0.247, 0.106, 3.049], [0.209, 8.235, 1.544], [1.458, 5.952, 8.064], [6.028, 2.935, 9.311], [8.095, 0.735, 8.785], [3.688, 0.072, 7.367], [7.939, 3.788, 0.684], [8.43, 6.355, 1.548], [1.713, 10.645, 0.318], [9.422, 5.31, 3.826], [4.075, 9.532, 4.82], [1.416, 3.385, 10.291], [5.854, 7.115, 0.436], [2.924, 1.464, 4.641], [9.559, 6.452, 9.499], [0.102, 2.428, 5.801], [7.436, 7.164, 6.17], [0.258, 7.558, 4.473], [2.836, 9.19, 2.492], [1.054, 5.89, 2.284], [5.573, 6.994, 4.183], [2.65, 7.17, 5.785], [8.055, 0.29, 3.776], [6.607, 1.195, 0.625], [5.702, 1.894, 6.694], [9.406, 10.422, 5.999], [8.117, 2.518, 5.963], [4.027, 5.174, 9.418]], "Sn": [[8.526, 6.853, 7.778], [3.082, 9.006, 6.472], [0.694, 6.505, 6.202], [2.754, 10.47, 9.221], [0.549, 7.517, 9.307], [7.873, 2.277, 10.035], [10.496, 10.08, 0.964], [9.348, 1.373, 4.751], [5.781, 7.949, 9.314], [9.948, 6.932, 2.762], [4.492, 8.385, 3.236], [3.745, 2.63, 3.175], [6.299, 3.273, 5.391]], "Zn": [[5.519, 6.762, 6.133], [0.158, 1.966, 2.134], [8.398, 9.801, 9.722], [4.939, 10.494, 0.876], [0.153, 2.05, 9.438], [8.294, 4.196, 2.523], [2.246, 10.544, 3.732], [2.439, 5.807, 3.73], [8.129, 5.528, 10.509], [2.414, 1.835, 0.601], [7.62, 9.235, 4.869], [9.532, 3.515, 7.069], [2.326, 4.2, 8.814], [1.852, 1.529, 6.413], [5.242, 5.299, 3.163], [10.671, 10.051, 7.486], [5.171, 2.61, 0.439], [7.406, 0.293, 2.074], [7.828, 6.254, 4.554], [3.282, 4.277, 6.028], [1.283, 4.515, 1.084], [0.026, 3.971, 4.44], [10.596, 9.417, 4.67], [5.669, 4.625, 8.466], [3.171, 6.776, 8.672]]}}, "run_times": ["melt and quench on the learned potential PET-MAD-S 1.6 (with VASP's single points, to correct its pressure), 6 runs (98 to 101 atoms): 2,655 to 14,664 s each on 16 vCPUs (AMD EPYC, Intel Xeon).", "r²SCAN+rVV10 relaxation in VASP, 6 runs (98 to 101 atoms): 627 to 1,208 s each on 16 vCPUs (AMD EPYC, Intel Xeon).", "r²SCAN response to a field in VASP, 4 runs (98 to 101 atoms): 2,077 to 3,825 s each on 16 vCPUs (AMD EPYC).", "r²SCAN+rVV10 force constants in VASP, 4 runs (98 to 101 atoms): 1,549 to 3,640 s each on 16 vCPUs (AMD EPYC, Intel Xeon).", "r²SCAN+rVV10 elastic constants in VASP, 6 runs (98 to 101 atoms): 2,521 to 4,613 s each on 16 vCPUs (AMD EPYC, Intel Xeon).", "HSE06 levels in VASP, 4 runs (98 to 101 atoms): 219 to 495 s each on 16 vCPUs (AMD EPYC, Intel Xeon).", "r²SCAN optical spectrum in VASP, 4 runs (98 to 101 atoms): 1,882 to 3,031 s each on 16 vCPUs (AMD EPYC, Intel Xeon)."]}